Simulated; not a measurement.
{"material": "amorphous Ge₂₃Si₁₀S₆₇", "family": "selector and phase-change alloys", "design": {"base": "S", "second": "Ge", "second_percent": 23, "third": "Si", "third_percent": 10, "fourth": null, "fourth_percent": 0}, "nominal_atomic_percent": {"Ge": 23.0, "S": 67.0, "Si": 10.0}, "method": "One cell of this glass, which learned potentials quenched from the melt and DFT then relaxed. One cell's values scatter about the glass's. The melts were cooled under a load, which was chosen to bring six trial glasses near their measured densities. So fast a quench leaves more disorder than a real glass has, and the composition may really crystallise or unmix. VASP then calculated the cells in r²SCAN+rVV10 at one k-point, without spin. A cell counts as relaxed if no force is over 0.15 eV/Å. A learned potential proposes how the ions follow a strain or a field, and directions in which it slides are pinned. That can leave one cell's modulus a fifth too high. The moduli are Voigt's averages, an upper bound. Neighbours are counted within 0.4 Å of the sum of their covalent radii but not across four-membered rings, and their means are over the atoms. The mean bond length averages each kind of bond's median. The formation energy is from the elements' crystals and molecules, whose runs had their own cutoff and k-meshes, with no correction. The electrons' responses are plain r²SCAN's. The spectrum is of independent electrons on a finer mesh, with the empty bands raised by HSE06's shift. Tauc's line is fitted where α is 100,000 to 400,000 per cm. The index is at 1550 nm, from that spectrum alone. The index leaves out the defects' absorption, below the Tauc gap or under 0.25 eV in r²SCAN. A nearly gapless cell's index can be a fifth from the others'.", "check_against_measurements": {"summary": "Against measurements on chalcogenide films and glasses, this method's mean error, and its root-mean-square error in a change, were: density 3% low and 4% (32 cases, and 1 with no value); Young's modulus 14% low and 20% (32 cases); index 7% high and 11% (18 cases); dielectric constant κ 4% high and 24% (8 cases, and 2 with no value); Tauc gap 22% low and 29% (27 cases). Over amorphous materials of all sorts, they were 1% high and 2% for 50 bond lengths, and 1% high and 13% for 53 coordination numbers. Between like materials the Tauc gap did no better than predicting no change. There were too few cases to judge dielectric constant κ. No formation energy or thermal conductivity was compared.", "properties": {"density": {"bar": "met", "least_change_taken_as_resolved": "10%"}, "Young's modulus": {"bar": "missed, with an error in a change of 20%, against a bar of 13% and 44% for predicting no change", "least_change_taken_as_resolved": "22%"}, "refractive index": {"bar": "missed, with an error in a change of 11%, against a bar of 3.5% and 22% for predicting no change", "least_change_taken_as_resolved": "13%"}, "mean bond length": {"bar": "missed, with an error in a change of 2.7% among films, against a bar of 2% and 22% for predicting no change", "least_change_taken_as_resolved": "4%"}, "mean coordination number": {"bar": "missed, with an error in a change of 13% (15% among films), against a bar of 10% and 69% for predicting no change", "least_change_taken_as_resolved": "17%"}}, "failed": {"Tauc gap, between like materials": "an error in a change of 29%, against a bar of 9% and 24% for predicting no change"}}, "atoms_in_the_cell": {"Ge": 23, "S": 67, "Si": 10}, "density_g_per_cm3": 2.476, "youngs_modulus_gpa": 16.884, "mean_coordination": 2.66, "mean_bond_length_angstrom": 2.205, "formation_energy_ev_per_atom": -0.397, "static_dielectric_constant": 5.842, "refractive_index": 2.02, "tauc_gap_ev": 2.367, "bulk_modulus_gpa": 12.546, "shear_modulus_gpa": 6.617, "electronic_dielectric_constant": 4.153, "hse06_gap_between_levels_at_gamma_ev": 2.141, "failures": [], "structure_from_the_learned_potential": {"cubic_cell_side_angstrom": 13.948, "positions_angstrom": {"Ge": [[7.368, 1.58, 9.098], [8.229, 7.573, 10.269], [13.472, 6.898, 8.326], [13.421, 11.316, 6.779], [3.641, 13.157, 1.033], [10.579, 1.753, 5.645], [5.731, 1.147, 1.906], [7.699, 4.189, 1.154], [1.134, 4.799, 6.054], [4.336, 10.949, 10.046], [5.262, 4.149, 10.227], [2.112, 11.381, 12.468], [12.61, 3.656, 3.332], [9.304, 5.59, 12.99], [10.861, 9.211, 8.182], [5.114, 6.731, 11.736], [12.901, 10.412, 3.222], [4.611, 5.007, 4.646], [0.632, 3.958, 9.427], [9.832, 10.948, 11.121], [1.362, 9.796, 9.272], [10.273, 0.204, 10.357], [1.376, 10.633, 1.683]], "S": [[8.622, 2.763, 6.082], [11.343, 1.79, 3.569], [0.454, 5.961, 0.728], [6.461, 11.044, 9.473], [13.047, 4.951, 5.116], [10.043, 0.484, 12.568], [7.41, 0.794, 3.356], [12.174, 2.418, 7.038], [1.656, 3.239, 7.542], [12.382, 0.091, 9.672], [11.633, 7.465, 7.143], [13.825, 12.201, 2.276], [5.709, 3.185, 1.0], [11.996, 10.667, 5.223], [3.616, 0.829, 2.574], [0.056, 13.452, 6.799], [1.002, 9.831, 13.596], [1.306, 6.81, 7.016], [12.094, 10.99, 8.57], [11.2, 9.489, 2.091], [13.896, 8.24, 10.046], [8.365, 11.268, 12.735], [3.796, 12.894, 9.085], [0.699, 9.039, 3.093], [3.624, 7.393, 13.032], [5.24, 6.246, 2.896], [11.358, 5.176, 2.273], [2.437, 3.109, 13.68], [7.758, 6.331, 0.481], [10.257, 8.806, 10.467], [4.765, 6.196, 9.55], [9.257, 3.466, 13.645], [3.817, 2.474, 10.478], [4.278, 10.967, 12.261], [0.449, 2.758, 2.345], [6.01, 4.716, 12.212], [10.457, 13.621, 6.493], [5.345, 6.437, 6.193], [8.863, 11.159, 4.302], [11.636, 11.398, 12.359], [9.507, 2.056, 9.439], [3.515, 11.133, 1.969], [6.772, 8.369, 11.668], [8.366, 4.264, 3.274], [3.446, 9.066, 9.316], [6.835, 0.089, 7.506], [1.327, 10.17, 7.061], [9.051, 5.582, 10.734], [11.226, 6.757, 13.235], [12.65, 4.982, 9.071], [2.437, 4.773, 4.261], [0.59, 2.161, 10.745], [9.291, 12.338, 9.488], [7.869, 9.797, 1.558], [8.749, 9.528, 7.523], [1.004, 11.626, 10.518], [8.223, 7.61, 4.323], [1.732, 5.261, 10.881], [1.997, 13.4, 13.466], [6.58, 3.565, 8.546], [5.604, 9.51, 4.349], [7.986, 7.694, 8.01], [6.536, 0.416, 10.789], [5.359, 2.922, 4.913], [12.716, 3.522, 13.361], [10.042, 12.798, 1.506], [5.759, 13.461, 0.378]], "Si": [[7.406, 2.705, 4.311], [0.586, 3.837, 0.487], [12.368, 5.386, 0.417], [2.199, 3.314, 11.571], [7.618, 9.554, 3.672], [5.919, 13.092, 9.172], [6.099, 7.423, 4.463], [10.053, 12.45, 13.361], [12.187, 0.362, 7.551], [9.568, 10.857, 2.293]]}}, "structure_relaxed_by_dft": {"cubic_cell_side_angstrom": 14.008, "positions_angstrom": {"Ge": [[7.398, 1.582, 9.148], [8.258, 7.608, 10.321], [13.533, 6.956, 8.355], [13.469, 11.361, 6.827], [3.66, 13.214, 1.019], [10.632, 1.767, 5.672], [5.752, 1.154, 1.919], [7.721, 4.198, 1.172], [1.134, 4.827, 6.083], [4.367, 10.988, 10.107], [5.285, 4.166, 10.276], [2.121, 11.433, 12.516], [12.677, 3.684, 3.339], [9.306, 5.615, 13.058], [10.884, 9.263, 8.213], [5.119, 6.743, 11.802], [12.973, 10.466, 3.238], [4.643, 5.037, 4.684], [0.642, 4.017, 9.469], [9.895, 10.987, 11.168], [1.373, 9.849, 9.332], [10.312, 0.187, 10.396], [1.382, 10.68, 1.667]], "S": [[8.65, 2.741, 6.11], [11.406, 1.816, 3.591], [0.428, 5.986, 0.679], [6.507, 11.099, 9.576], [13.103, 4.977, 5.133], [10.077, 0.48, 12.609], [7.415, 0.802, 3.389], [12.233, 2.42, 7.074], [1.66, 3.278, 7.582], [12.428, 0.076, 9.701], [11.686, 7.516, 7.181], [13.9, 12.257, 2.281], [5.725, 3.193, 1.023], [12.059, 10.71, 5.244], [3.622, 0.83, 2.564], [0.041, 13.507, 6.841], [0.986, 9.887, 13.637], [1.311, 6.85, 7.04], [12.125, 11.05, 8.601], [11.262, 9.543, 2.109], [13.96, 8.287, 10.09], [8.426, 11.304, 12.789], [3.833, 12.929, 9.132], [0.702, 9.076, 3.079], [3.639, 7.432, 13.075], [5.289, 6.244, 2.92], [11.414, 5.209, 2.28], [2.418, 3.127, 13.709], [7.755, 6.346, 0.497], [10.316, 8.839, 10.505], [4.792, 6.211, 9.59], [9.278, 3.486, 13.714], [3.828, 2.489, 10.53], [4.288, 11.003, 12.327], [0.463, 2.801, 2.344], [6.026, 4.716, 12.266], [10.504, 13.69, 6.518], [5.39, 6.478, 6.215], [8.902, 11.195, 4.307], [11.695, 11.471, 12.403], [9.547, 2.046, 9.481], [3.532, 11.178, 1.938], [6.802, 8.396, 11.727], [8.407, 4.26, 3.292], [3.458, 9.104, 9.378], [6.871, 0.073, 7.57], [1.336, 10.234, 7.12], [9.057, 5.604, 10.799], [11.252, 6.756, 13.282], [12.713, 5.033, 9.099], [2.457, 4.817, 4.299], [0.578, 2.209, 10.778], [9.325, 12.375, 9.528], [7.939, 9.83, 1.554], [8.761, 9.549, 7.557], [1.022, 11.697, 10.559], [8.265, 7.639, 4.333], [1.758, 5.308, 10.93], [2.007, 13.46, 13.518], [6.622, 3.576, 8.599], [5.646, 9.531, 4.318], [8.056, 7.695, 8.047], [6.56, 0.435, 10.847], [5.385, 2.941, 4.943], [12.754, 3.517, 13.436], [10.078, 12.838, 1.496], [5.794, 13.514, 0.393]], "Si": [[7.434, 2.717, 4.337], [0.572, 3.863, 0.47], [12.402, 5.39, 0.41], [2.204, 3.346, 11.598], [7.667, 9.58, 3.667], [5.955, 13.144, 9.242], [6.143, 7.45, 4.471], [10.102, 12.507, 13.406], [12.231, 0.36, 7.583], [9.621, 10.898, 2.302]]}}, "run_times": ["melt and quench on a learned NEP in LAMMPS, and an anneal on PET-MAD-S 1.6, 6 runs (100 atoms): 1,232 to 1,411 s each on 4 vCPUs (AMD EPYC).", "r²SCAN+rVV10 relaxation in VASP, 6 runs (100 atoms): 283 to 2,435 s each on 16 vCPUs (AMD EPYC).", "r²SCAN response to a field in VASP, 4 runs (100 atoms): 799 to 3,247 s each on 16 vCPUs (AMD EPYC, Intel Xeon).", "r²SCAN+rVV10 force constants in VASP, 4 runs (100 atoms): 664 to 1,043 s each on 16 vCPUs (AMD EPYC).", "r²SCAN+rVV10 elastic constants in VASP, 6 runs (100 atoms): 967 to 2,715 s each on 16 vCPUs (AMD EPYC, Intel Xeon).", "HSE06 levels in VASP, 4 runs (100 atoms): 170 to 232 s each on 16 vCPUs (AMD EPYC).", "r²SCAN optical spectrum in VASP, 4 runs (100 atoms): 602 to 845 s each on 16 vCPUs (AMD EPYC)."]}